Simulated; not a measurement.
{"formula": "Y3Al5O12", "space_group": "Ia-3d", "property": "the elastic constants, and the bulk, shear and Young's moduli", "method": {"name": "small strains, starting from the crystal as relaxed in r²SCAN", "program": "VASP 6.6.1", "run_in": "r²SCAN", "as_run": ["VASP strained the relaxed crystal, in r²SCAN."], "in_general": "The cell is strained slightly along each independent direction, its atoms are relaxed, and the elastic constants are read from the stresses, in the ground state's own method and magnetic order. The moduli are Hill's means for a dense polycrystal at 0 K. They say how a perfect crystal gives at first, and nothing of when it yields or breaks. Our DFT code, VASP or ABINIT gives the forces and stresses, and our own scripts fit the constants to them. Outside our DFT code they also relax the atoms, and they correct VASP's stress for its cutoff."}, "notes": ["VASP strained the relaxed crystal, in r²SCAN."], "structure": {"cell": {"a": 12.009}, "sites": [["Y", "24c", 0.125, 0, 0.25], ["Al", "16a", 0, 0, 0], ["Al", "24d", 0.375, 0, 0.25], ["O", "96h", 0.0307, 0.0503, 0.6489]], "relaxed_in": "r²SCAN", "starting_structure": "a measured one from the Crystallography Open Database"}, "values": {"bulk_modulus_in_GPa": 188, "shear_modulus_in_GPa": 114, "Young's_modulus_in_GPa": 284}, "notes_on_the_results": {"notes": ["Elastic constants in GPa (atoms relaxed under strains of about 1%): C₁₁ = 338, C₁₂ = 114, C₄₄ = 115.", "A polycrystal, by Hill's mean: bulk modulus 188 GPa, shear modulus 114 GPa, Young's modulus 284 GPa, Poisson's ratio 0.25."]}, "run_times": {"this_calculation": ["The learned potential PET-OMat, finite-difference Hessian to precondition DFT's relaxation, 2 runs (80 atoms): 35 s each on 4 vCPUs (AMD EPYC).", "VASP, r²SCAN relaxation in a fixed cell for the elastic constants, 2 runs (80 atoms, 3×3×3 k-mesh, 3 steps): 32 to 47 min each on 32 vCPUs.", "Together these used 42 vCPU-hours."]}}